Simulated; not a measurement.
{"formula": "Na2Zn3(SeO3)4", "space_group": "C2/c", "property": "an insulator's quasiparticle gap, with spin–orbit coupling", "method": {"name": "G₀W₀ with spin–orbit coupling, starting from the crystal as relaxed in r²SCAN", "program": "dft", "run_in": "G₀W₀ with spin–orbit coupling", "as_run": ["G₀W₀ from r²SCAN, by the DFT code, on the structure that r²SCAN relaxed in the DFT code, with the screening's full dependence on frequency and without phonons. Each band edge is then moved as spin–orbit coupling moves it in r²SCAN. G₀W₀'s gap includes the effect of the self-energy's off-diagonal terms."], "by_quantity": ["band gap, least direct gap: G₀W₀ from r²SCAN, plus r²SCAN's shift by spin–orbit coupling"], "in_general": "One step of many-body perturbation theory corrects the band edges, usually r²SCAN's. With elements beyond Ni, each then moves as spin–orbit coupling moves it in r²SCAN. Excitons and phonons are left out. On 23 heavy-atom crystals it missed measured gaps by 0.2 eV on average and 0.9 at worst, mostly too wide. Beyond those, CsF's was 0.8 too narrow. Those tests extrapolated the basis, where this calculation takes the DFT code's correction for it, and their errors needn't hold where compact d or f levels form a band edge. None of these tests had the self-energy's off-diagonal terms. The DFT code calculates the quasiparticle levels, and r²SCAN's with and without the coupling. Our own scripts extrapolate the first in k-points, apply the DFT code's correction for the incomplete basis and the effect of its off-diagonal terms, interpolate them onto the crystal's denser bands, and add the coupling's effect.", "caveats": ["No parameter was fitted to measurement, but r²SCAN is G₀W₀'s usual start here because it came nearest to measured gaps in tests, which may have included this crystal."]}, "caution": "Some of these results are doubtful; see the notes after them.", "values": {"band_gap_by_G₀W₀_plus_r²SCAN's_shift_by_spin–orbit_coupling_in_eV": 6.43, "least_direct_gap_by_G₀W₀_plus_r²SCAN's_shift_by_spin–orbit_coupling_in_eV": 6.5, "excess_of_the_least_direct_gap_over_the_band_gap_by_G₀W₀_plus_r²SCAN's_shift_by_spin–orbit_coupling_in_eV": 0.08}, "structure": {"cell": {"a": 12.209, "b": 6.704, "c": 14.573, "beta": 90.2}, "sites": [["Na", "8f", 0.1266, 0.1345, 0.465], ["Zn", "4e", 0, 0.2315, 0.25], ["Zn", "8f", 0.0075, 0.3122, 0.868], ["Se", "8f", 0.1403, 0.33, 0.0682], ["Se", "8f", 0.1813, 0.1014, 0.7313], ["O", "8f", 0.0301, 0.4009, 0.14], ["O", "8f", 0.0679, 0.2107, 0.9845], ["O", "8f", 0.0982, 0.0879, 0.6368], ["O", "8f", 0.1274, 0.3088, 0.7808], ["O", "8f", 0.1283, 0.0892, 0.2964], ["O", "8f", 0.1752, 0.4515, 0.524]], "relaxed_in": "r²SCAN", "starting_structure": "a measured one from the Crystallography Open Database"}, "notes_on_the_results": {"notes": ["G₀W₀ from r²SCAN, by the DFT code, on the structure that r²SCAN relaxed in the DFT code, with the screening's full dependence on frequency and without phonons. Each band edge is then moved as spin–orbit coupling moves it in r²SCAN. G₀W₀'s gap includes the effect of the self-energy's off-diagonal terms.", "Band gap in G₀W₀, with spin–orbit coupling: 6.43 eV, indirect, from the zone-boundary point k = (1, 0, 0) to Γ. The least direct gap is 6.50 eV, at the zone-boundary point k = (1, 0, 0). Here k is in the reciprocal axes of the conventional cell. Without the coupling the band gap is 6.43 eV. The steps and the error that follow are of that gap.", "In r²SCAN, G₀W₀'s two edge states lie 4.10 eV apart. With bare exact exchange in place of r²SCAN's exchange and correlation they would lie 12.7 eV apart, so screening and the bands' mixing together take back 6.3 eV. The quasiparticles' weights Z are 0.79 at the top and 0.82 at the bottom.", "Convergence: 12 k-points, with the screening and the empty bands cut off at 100 eV, give an unconverged 6.12 eV between the two states that form the edges once the basis is corrected, but before the bands mix. Extrapolating the mesh, from 4 and 12 points, changes that by 0.00 eV. The DFT code's own correction for the incomplete basis, taken from two further runs on that finer mesh, one without it and one with it and with the program's own choice of bands and screening cutoff, changes it by +0.35 eV. The self-energy's off-diagonal terms, which let the bands mix, are from one more run on that mesh, and change the gap by −0.04 eV. The numerical error is about ±0.25 eV, mostly from the basis. That error's share from the basis isn't measured for this crystal, but is taken as 40% of the correction, and at least 0.25 eV. That of the mixing isn't estimated, and is left out.", "Where r²SCAN mixes Zn's filled 3d levels into the valence top, the off-diagonal terms can undo part of that and raise the top, though no second code has checked by how much. The weights Z, the gaps between the same states and any remark on the bands' order are for the states before they mix. The compact d levels of Zn converge very slowly with the basis in GW, so where they form a band edge, the gap rests on the DFT code's correction for that basis, and may be off by a few tenths of an eV. But its accuracy isn't established for Zn, where the error may be larger.", "The self-energy's off-diagonal terms, which G₀W₀ usually leaves out, are included here. They change its band gap by −0.04 eV, and that figure may be off by an amount that isn't measured for this crystal."], "on_the_method": {"caveats": ["Where r²SCAN mixes Zn's filled 3d levels into the valence top, the off-diagonal terms can undo part of that and raise the top, though no second code has checked by how much. The weights Z, the gaps between the same states and any remark on the bands' order are for the states before they mix. The compact d levels of Zn converge very slowly with the basis in GW, so where they form a band edge, the gap rests on the DFT code's correction for that basis, and may be off by a few tenths of an eV. But its accuracy isn't established for Zn, where the error may be larger.", "The self-energy's off-diagonal terms, which G₀W₀ usually leaves out, are included here. They change its band gap by −0.04 eV, and that figure may be off by an amount that isn't measured for this crystal.", "The numerical error is about ±0.25 eV, mostly from the basis. That error's share from the basis isn't measured for this crystal, but is taken as 40% of the correction, and at least 0.25 eV. That of the mixing isn't estimated, and is left out."], "uncertainty_of_the_calculation": {"band gap": "0.25 eV"}}}, "run_times": {"this_calculation": ["G₀W₀@r²SCAN quasiparticle energies with their ground state (42 atoms, 4 k-points, 1,544 bands, 100 eV screening cutoff): 44 s on 16 vCPUs (Intel Xeon).", "G₀W₀@r²SCAN quasiparticle energies with their ground state (42 atoms, 12 k-points, 1,544 bands, 100 eV screening cutoff): 61 s on 60 vCPUs (AMD EPYC).", "G₀W₀@r²SCAN quasiparticle energies without the basis correction, with their ground state (42 atoms, 12 k-points, 1,544 bands, 100 eV screening cutoff): 2.4 min on 16 vCPUs (Intel Xeon).", "G₀W₀@r²SCAN quasiparticle energies with the basis correction, with their ground state (42 atoms, 12 k-points, 973 bands, 100 eV screening cutoff): 1.9 min on 16 vCPUs (Intel Xeon).", "G₀W₀@r²SCAN quasiparticle energies with the basis correction and off-diagonal terms, with their ground state (42 atoms, 12 k-points, 973 bands, 100 eV screening cutoff): 97 s on 16 vCPUs (Intel Xeon).", "r²SCAN single point with band energies, 2 runs (42 atoms, 16 k-points, bands at 3 k-points): 11 to 26 s each on 16 vCPUs (Intel Xeon).", "r²SCAN+SOC single point with band energies (42 atoms, 16 k-points, with a search for the band edges over many further k-points): 3.0 min on 16 vCPUs (Intel Xeon).", "Together these used 3.8 vCPU-hours."]}}